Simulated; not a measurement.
{"formula": "CaPdAuGe", "space_group": "P4/nmm", "property": "orbital make-up of the electronic states", "method": {"name": "r²SCAN, with Löwdin's projections of the states", "program": "our DFT code", "known_error": "In our tests on 61 crystals, our DFT code and VASP agreed within 0.05 eV on a centre and 1 point on a share nine times in ten, but another choice of orbitals often changes a share by 10 to 60% of itself, and typically moves a centre by 0.1 eV, or by 0.3 for an early metal's d and 0.7 for a metal's p."}, "notes": ["Our DFT code projects the states on free atoms' orbitals, made orthogonal by Löwdin's method, and our own script averages over energy, so counts and shares are approximate.", "A shell's centre is the mean energy of the middle 80% of its filled states, over all its element's atoms, and its marks are the means around their 10% and 90% points. Its count includes its share of the bonds, so a formally empty shell has one too.", "Energies are from the Fermi level, and states are counted down to −12 eV, or −17 for Ge 4s and Ge 4p. A shell may have gaps between its marks, so its centre is a mean and needn't be a level. Weight in a distant band can pull a mark far out, and the centre too.", "Densities of states are of both spins, and are converged to about 5%, except beside narrow peaks and in dips. Those at the Fermi level are averaged over about 0.1 eV, so beside a steep edge they take in its tail.", "The rest of the states lies in shells that aren't named, such as most elements' outer s, or in no orbital, as between the atoms. Most metals' empty p shells aren't projected on, so their neighbours' counts and shares take in part of that weight.", "The empty d shell of Ca is projected on for the shares, and not for the counts.", "The d shell of Ca is wide enough to take in part of the neighbours' states, so its weight at the Fermi level can be too high.", "These states are calculated without spin–orbit coupling, which would split Au 5d."], "structure": {"origin_choice": 2, "cell": {"a": 4.068, "c": 9.718}, "sites": [["Ca", "2c", 0.25, 0.25, 0.2756], ["Pd", "2a", 0.75, 0.25, 0], ["Au", "2c", 0.25, 0.25, 0.5829], ["Ge", "2c", 0.25, 0.25, 0.8501]], "relaxed_in": "r²SCAN", "starting_structure": "a calculated one from the Alexandria database"}, "values": {"filled_shells": {"Pd 4d": {"electrons_per_atom": 9.3, "centre_eV": -3.82, "lower_mark_eV": -5.5, "upper_mark_eV": -2.1}, "Au 5d": {"electrons_per_atom": 9.8, "centre_eV": -4.4, "lower_mark_eV": -5.3, "upper_mark_eV": -3.5}, "Ge 4s": {"electrons_per_atom": 1.6, "centre_eV": -8.99, "lower_mark_eV": -10.4, "upper_mark_eV": -2.3}, "Ge 4p": {"electrons_per_atom": 3.2, "centre_eV": -3.41, "lower_mark_eV": -5.7, "upper_mark_eV": -0.4}}, "states_at_the_fermi_level_per_eV_per_atom": 0.45, "mean_states_per_eV_per_atom_in_ranges_from_the_fermi_level": {"−1.5 to 0 eV": 0.34, "−0.3 to 0 eV": 0.48, "0 to 0.3 eV": 0.45, "0 to 1.5 eV": 0.44}, "shares_at_the_fermi_level_percent": {"Ge 4p": 33, "Pd 4d": 21, "Ca 3d": 20, "Au 5d": 3, "Ge 4s": 2, "the rest": 20}, "states_at_the_fermi_level_per_eV_per_atom_of_its_element": {"Ca 3d": 0.37, "Pd 4d": 0.38, "Au 5d": 0.056, "Ge 4s": 0.039, "Ge 4p": 0.6}}, "ground_state": {"method": "r²SCAN", "program": "our DFT code", "energy_above_hull_meV_per_atom": 66, "magnetic_order": "none"}, "notes_on_the_results": {"notes": ["Within 1.5 eV of the Fermi level the density of states, per eV and atom and averaged over about 0.1 eV, is highest (0.55) at +1.10 eV. Within 1.5 eV of the Fermi level it is lowest (0.21) at −1.10 eV."]}, "run_times": {"this_property": ["Our DFT code, r²SCAN single point with density of states, 2 runs (8 atoms, 324 k-points, 1,792-point k-mesh for the density of states): 13 to 16 s each on 16 vCPUs (AMD EPYC).", "Of these, the runs added for the analysis of the shells (methods run: r²SCAN) used 3.5 vCPU-minutes.", "Of these, the runs added for the analysis of the Fermi level (methods run: r²SCAN) used 4.3 vCPU-minutes.", "A calculation may also rest on runs that weren't added for it."]}}